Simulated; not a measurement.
{"formula": "CdZnTeSe", "space_group": "R3m", "property": "refractive index and optical absorption", "method": {"name": "r²SCAN+rVV10 by independent particles, moved to HSE06's gap, without excitons, local fields, phonons or spin–orbit coupling", "program": "dft", "known_error": "In our tests on 54 crystals with direct gaps over 1.2 eV, it missed the refractive index measured below the gap by 3% on average, while Abbe numbers were about a quarter too high, and absorption near the edge was often only half the measured."}, "notes": ["If p, d or f levels of Te form a band edge, spin–orbit coupling mixes them, which can shrink the spread between polarisations.", "The onsets share the error of HSE06's gap. In our tests on 150 semiconductors to which it gave 1 to 4 eV, HSE06 missed the measured gap by 0.3 eV on average, and was up to about 1 eV too narrow in ionic ones.", "The remaining notes are on the crystal's structure and ground state.", "Without spin–orbit coupling, a narrow gap in r²SCAN+rVV10 of a compound of Sb, Te, Hg or Tl can be too wide as well as too narrow.", "With spin–orbit coupling a gap in r²SCAN+rVV10 is usually too narrow, so it needn't be nearer the real one than the gap without."], "caution": "Some of these results are doubtful; see the notes after them.", "structure": {"cell": {"a": 4.308, "c": 21.079}, "sites": [["Cd", "3a", 0, 0, 0], ["Zn", "3a", 0, 0, 0.4918], ["Te", "3a", 0, 0, 0.8666], ["Se", "3a", 0, 0, 0.3761]], "relaxed_in": "r²SCAN+rVV10", "starting_structure": "a calculated one from the Alexandria database"}, "values": {"refractive_index_at_long_wavelengths": 2.61, "electronic_permittivity": 6.79, "refractive_index_at_589_nm": 2.86, "refractive_index_at_589_nm_by_polarisation": {"across c": 2.84, "along c": 2.92}, "birefringence_at_long_wavelengths": 0.006, "birefringence_at_589_nm": 0.079, "abbe_number": null, "onset_of_direct_absorption_at_1_per_μm_eV": 1.74, "onset_above_band_gap_eV": 0.09, "onset_of_direct_absorption_at_10_per_μm_eV": 3.13, "direct_absorption_at_589_nm_per_μm": 3.4, "efficiency_of_an_ideal_solar_cell_0.5_μm_thick_by_direct_absorption_percent": 26.3}, "ground_state": {"method": "r²SCAN+rVV10", "program": "dft", "energy_above_hull_meV_per_atom": 32, "magnetic_order": "none"}, "notes_on_the_results": {"notes": ["Every transition is moved up by 0.47 eV, which makes the least direct gap 1.65 eV, as in HSE06. That is also its band gap.", "The transition across r²SCAN+rVV10's least direct gap, at Γ, is allowed: its Kane energy 2|p|²/m is 5.2 eV, as a mean over polarisations (7.8 across c and 0.00 along c). That is summed over the 2 transitions within about 0.03 eV of the lowest.", "Some polarisation reaches 1 per μm at 1.70 eV, and at 1.84 eV all of them do, a spread of 0.14 eV. By axis, it is first reached at 1.70 eV across c and 1.84 eV along c.", "Up to 9 eV, the mean ε₂, smoothed, has peaks of 15 at 5.7 eV and 8.5 at 7.1 eV.", "Light of 589 nm lies above the direct gap, so the index there is the real part of a complex one, which we haven't tested and which can change fast with the wavelength. The mean index rises by 0.0540 from 656 to 486 nm, for an Abbe number of 34.5, which doesn't count, since the crystal absorbs at or near those wavelengths.", "Sunlight (AM1.5G) offers 24.0 mA/cm² above the band gap of 1.65 eV, of which a film 500 nm thick on a mirror, with no reflection at its front, absorbs 21.2. With only the radiative loss of a perfect absorber with that gap, a film's efficiency would be 26.3%.", "Spin–orbit coupling, which is left out, narrows the least direct gap by 0.27 eV, and may move the onsets by as much. The absorption at 589 nm could then be much stronger."]}, "run_times": {"this_property": ["HSE06 single point (4 atoms, 196 k-points): 36 s on 16 vCPUs (Intel Xeon).", "r²SCAN+rVV10 single point with independent-particle optics, 2 runs (4 atoms, 196 k-points): 12 s (1 k-point for the optics, 7 empty bands) and 5.5 min (21 empty bands) on 4 vCPUs (AMD EPYC).", "Together these used 32 vCPU-minutes."]}}